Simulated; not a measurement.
{"formula": "Sr6AlIr2O12", "space_group": "C2/m", "property": "lattice thermal conductivity", "of": {"temperature_K": 600}, "method": {"name": "the phonons' Boltzmann equation with three-phonon, four-phonon and isotope scattering but none by electrons or spins, and wave-like tunnelling between branches, on forces from r²SCAN", "program": "The DFT code, phono3py 4.13 and FourPhonon 1.3, with our own scripts for the force constants", "known_error": "In our test of r²SCAN near 300 K on 7 crystals with such strongly damped phonons, it was typically a factor of 1.4 from the measured value, and mostly too low. None of those was a metal or a magnet, or held hydrogen."}, "notes": ["The crystal is taken as perfectly ordered, and any mixing of its elements on one kind of site, as in a solid solution, would usually lower the conductivity, and greatly if their masses differ widely.", "The conductivity is a mean over directions, for the perfect lattice as it is at 0 K, whether or not that survives to this temperature.", "The force constants were fitted to the forces in 70 randomly displaced supercells, without the long-range forces of Born charges, which need a gap.", "The forces are those of the ferromagnetic state that was calculated, at 0 K. Heat that the spins carry is left out, and so is their scattering of phonons. That scattering would lower the lattice's part, above all where the spins are disordered.", "In r²SCAN the crystal has no gap, or one of under 0.1 eV. Heat that electrons carry, which is most of a good metal's, is left out, and so is their scattering of phonons. In our test, InAs, InSb and black phosphorus, whose calculated gaps are under 0.1 eV, came within 13% of their measured conductivities. Cu, TiC and θ-TaN came within 15% of the lattice's part in published calculations that have that scattering, but W was 4 times as high. Al was about 2 to 3.5 times as high as published even without it. TiN, HfN, TaC and NbC, which were checked for their high values, were 4 to 9 times as high as published lattice parts.", "The strongest bonds set the cubic forces' share, which says little of a loosely held atom.", "The carriers' medians are weighted by the heat that each mode carries, and that of the free path needn't be the product of the other two. These medians follow whichever modes still carry the heat, so more scattering can raise them.", "Branches are counted from the lowest at each wavevector.", "The phonons' mesh has 294 wavevectors, and a listed mode's share of the heat is that of all its equivalent wavevectors together. The modes nearest Γ also stand for the longer waves that the mesh misses, so their shares, and those of the lowest frequencies, depend on the mesh. The four-phonon rates are sampled at random, so the lifetime and share of a mode that is scattered mostly that way can be far off.", "Tunnelling between branches is in the conductivity, and is left out of the shares of the heat and of the medians.", "This cell is nearly made up of copies of a smaller one, whose branches it folds together, so tunnelling's share isn't settled. In our test, on structures that a learned potential relaxed and with its forces, practically pure MgO, Si and AlN in cells of 16 to 64 atoms got 11 to 25% less conductivity than in their own cells, and up to 22% of it counted as tunnelling, against under 1%.", "An element's sites are numbered in the order in which the structure lists them.", "The heat capacity and the diffusivity too are the vibrations' alone.", "The supercells' electrons are smeared by 0.2 eV, which weakens any anomaly that comes from the Fermi surface.", "Wavevectors q are in the reciprocal axes of the conventional cell.", "The values leave out spin–orbit coupling.", "The remaining notes are on the crystal's structure and ground state.", "Without a U, r²SCAN can turn an insulating oxide or halide with moments into a metal.", "The magnetic orders were compared without spin–orbit coupling, which is strong on Ir, and can change which is lowest.", "r²SCAN can give a metal moments that are too large, or that the real one lacks, and can choose the wrong order."], "caution": "Some of these results are doubtful; see the notes after them.", "structure": {"cell": {"a": 16.41, "b": 5.459, "c": 6.862, "beta": 113.42}, "sites": [["Sr", "4i", 0.1132, 0, 0.7031], ["Sr", "4i", 0.2107, 0, 0.2906], ["Sr", "4i", 0.4521, 0, 0.7124], ["Al", "2a", 0, 0, 0], ["Ir", "4i", 0.3342, 0, 1.0003], ["O", "4e", 0.25, 0.25, 0], ["O", "4i", 0.0512, 0, 0.309], ["O", "4i", 0.2813, 0, 0.6766], ["O", "4i", 0.3892, 0, 0.3226], ["O", "8j", 0.082, 0.2469, -0.0001]], "relaxed_in": "r²SCAN", "starting_structure": "a guess, made by putting other elements into another crystal's structure, and relaxing or resizing it with learned potentials"}, "values": {"conductivity_W_per_m_K": 1.9, "conductivity_by_axis_W_per_m_K": {"a": 1.7, "b": 2.2, "c": 1.8}, "isotopically_pure_conductivity_W_per_m_K": 1.9, "conductivity_in_100_nm_grains_W_per_m_K": 1.6, "conductivity_by_axis_within_one_100_nm_grain_W_per_m_K": {"a": 1.5, "b": 1.9, "c": 1.5}, "frequency_below_which_heat_is_carried_in_100_nm_grains_cm-1": {"50%": 66, "90%": 225}, "percent_of_heat_by_the_lowest_three_branches_in_100_nm_grains": 72, "lattice_thermal_diffusivity_mm2_per_s": 0.65, "isochoric_heat_capacity_MJ_per_m3_K": 2.92, "heat_carriers": {"median_free_path_nm": 16, "median_speed_km_per_s": 3.1, "median_lifetime_ps": 4.1, "percent_of_heat_capacity_that_carries_half_the_heat": 0.4}, "frequency_below_which_heat_is_carried_cm-1": {"50%": 60, "90%": 186}, "percent_of_heat_by_frequency_cm-1": {"0 to 50": 42, "50 to 100": 38, "100 to 150": 8, "150 to 200": 3, "200 to 250": 2, "250 to 300": 1, "300 to 350": 1, "350 to 400": 0, "over 400": 5}, "percent_of_heat_by_branch": {"1": 23, "2": 27, "3": 27, "4": 3, "5": 2, "6": 1, "7 to 63": 18}, "modes_that_carry_the_most_heat": [{"branch": 3, "at": "q = (1/3, 0, −1/7)", "equivalent_wavevectors": 2, "frequency_cm-1": 47, "speed_km_per_s": 5.6, "lifetime_ps": 10, "percent_of_heat": 3.9}, {"branch": 3, "at": "q = (0, 1/7, 1/7)", "equivalent_wavevectors": 4, "frequency_cm-1": 66, "speed_km_per_s": 5.2, "lifetime_ps": 5.9, "percent_of_heat": 3.7}, {"branch": 3, "at": "q = (1/3, 1/7, 0)", "equivalent_wavevectors": 4, "frequency_cm-1": 68, "speed_km_per_s": 5.5, "lifetime_ps": 4.7, "percent_of_heat": 3.4}, {"branch": 3, "at": "q = (0, 0, 1/7)", "equivalent_wavevectors": 2, "frequency_cm-1": 46, "speed_km_per_s": 5.9, "lifetime_ps": 7.7, "percent_of_heat": 3.1}, {"branch": 3, "at": "q = (1/3, 0, 0)", "equivalent_wavevectors": 2, "frequency_cm-1": 43, "speed_km_per_s": 5.6, "lifetime_ps": 8.5, "percent_of_heat": 3.1}, {"branch": 3, "at": "q = (0, 1/7, 0)", "equivalent_wavevectors": 2, "frequency_cm-1": 50, "speed_km_per_s": 5.5, "lifetime_ps": 6.4, "percent_of_heat": 3.0}, {"branch": 2, "at": "q = (0, 0, 1/7)", "equivalent_wavevectors": 2, "frequency_cm-1": 25, "speed_km_per_s": 3.3, "lifetime_ps": 23, "percent_of_heat": 2.9}, {"branch": 1, "at": "q = (0, 1/7, 0)", "equivalent_wavevectors": 2, "frequency_cm-1": 27, "speed_km_per_s": 3.0, "lifetime_ps": 20, "percent_of_heat": 2.9}], "heat_capacity_weighted_anharmonic_linewidth_percent_of_frequency": 6.6, "cubic_forces_at_classical_thermal_displacements_percent_of_harmonic": 22, "four_phonon_percent_of_heat_carrying_phonons_scattering": 16, "tunnelling_percent_of_conductivity": null}, "ground_state": {"method": "r²SCAN", "program": "dft", "energy_above_hull_meV_per_atom": 0, "magnetic_order": "ferromagnetic", "kind_of_order_is_decided_in_this_method": false}, "notes_on_the_results": {"notes": ["The conductivity would be 18% higher without four-phonon scattering, and unchanged in the relaxation-time approximation.", "Our own correction for the longest sound waves, which phono3py's mesh samples poorly, gives 14% of the conductivity.", "The grains' walls are taken to scatter every phonon. The conductivity in grains includes 0.51 W/(m K) of tunnelling, which was calculated again with the walls' scattering added to the modes' widths. The values by axis within one grain include tunnelling.", "Tunnelling isn't calculated again for the mean values without four-phonon scattering and with one isotope of each element, but is held at 0.51 W/(m K).", "By the fitted force constants, the lowest optical mode at Γ is 93 cm⁻¹, with 57% of its kinetic energy on Sr (32% on Sr2 and 20% on Sr1) and 35% on O (12% on O1); and the lowest mode of the waves that double the cell, at the zone-boundary point q = (1, 0, 0), is 45 cm⁻¹, with 73% of its kinetic energy on O (53% on O1 and 17% on O5) and 19% on Ir. A mode can be low because its atoms are heavy, so these shares needn't show which atom is held most loosely. But a separate calculation by frozen waves gave 57 cm⁻¹ for the lowest mode of the waves that double the cell. So at least one of the two calculations is off there, and the conductivity may be too.", "At 600 K its phonons are strongly damped. Heat then also shifts their frequencies, which is left out, and can change the value by a third or more.", "A separate calculation of its harmonic spectrum, by frozen waves, found no imaginary mode at its own wavevectors.", "The remaining notes are on the crystal's structure and ground state.", "The magnetic order is undecided, since the lowest states are too close to rank with confidence.", "Spin–orbit coupling takes the ground state's density of states at the Fermi level from 0.06 to 0.16 per eV per atom."]}, "run_times": {"this_property": ["Drawing of randomly displaced supercells: 2 s on 4 vCPUs (AMD EPYC).", "r²SCAN single point, 74 runs (spin-polarised): from 31 s (63 atoms, 18 k-points) to 4.3 min (105 atoms, 40 k-points) on 16 vCPUs (AMD EPYC), summing to 1.9 h.", "phono3py and FourPhonon, phonon Boltzmann transport with three-phonon scattering and randomly sampled four-phonon processes, after a fit of force constants to given forces (21 atoms, 294 three-phonon q-points): 5.9 min on 16 vCPUs (Intel Xeon).", "Together these used 31 vCPU-hours."]}}